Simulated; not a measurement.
{"formula": "C16H17N3O2", "space_group": "P-1", "property": "spin–orbit splittings at the band edges", "method": {"name": "r²SCAN with spin–orbit coupling", "program": "dft", "known_error": "In our tests on 11 semiconductors with no atom heavier than tellurium, r²SCAN's split-off energies were typically 5% under the measured ones (in Carrier and Wei, arXiv:cond-mat/0403409), while its gaps are usually too narrow, and its spin splittings have had only one test against measurement (Sakano et al., arXiv:1205.3005)."}, "notes": ["The bands, and so the gap, were made self-consistent with spin–orbit coupling, with no atom moved.", "The crystal has an inversion, which with time reversal keeps every level twofold, so no band's spins are split.", "Coordinates of k are in the reciprocal axes of the conventional cell.", "The remaining notes are on the crystal's structure and ground state.", "In a crystal of molecules, the gap in r²SCAN+rVV10 was typically 35 to 45% narrower than by G₀W₀ in our tests."], "values": {"r²SCAN_gap_without_the_coupling_eV": 4.08, "r²SCAN_gap_with_the_coupling_eV": 4.08, "valence_top_at": "zone-boundary point k = (0, 0, 0.5)", "conduction_bottom_at": "Γ", "valence_spin_splitting_meV": 0, "valence_spin_splitting_coefficient_α_eV_Å": 0, "conduction_spin_splitting_meV": 0, "conduction_spin_splitting_coefficient_α_eV_Å": 0}, "structure": {"cell": {"a": 8.328, "b": 8.852, "c": 10.249, "alpha": 74.11, "beta": 83.7, "gamma": 70.65}, "sites": [["C", "2i", 0.0263, 0.2748, 0.384], ["C", "2i", 0.0329, 0.7954, 0.4902], ["C", "2i", 0.045, 0.5563, 0.6727], ["C", "2i", 0.0607, 0.7077, 0.9903], ["C", "2i", 0.068, 0.7835, 0.0909], ["C", "2i", 0.1649, 0.7006, 0.4222], ["C", "2i", 0.1764, 0.4623, 0.605], ["C", "2i", 0.1855, 0.5599, 0.9822], ["C", "2i", 0.2013, 0.7105, 0.1813], ["C", "2i", 0.2415, 0.5313, 0.4794], ["C", "2i", 0.3012, 0.8905, 0.2734], ["C", "2i", 0.3172, 0.4869, 0.0742], ["C", "2i", 0.3068, 0.9175, 0.764], ["C", "2i", 0.3273, 0.5624, 0.1743], ["C", "2i", 0.3869, 0.4158, 0.4175], ["C", "2i", 0.4607, 0.4877, 0.2802], ["H", "2i", -0.0041, 0.4979, 0.7685], ["H", "2i", 0.0236, 0.0748, 0.5589], ["H", "2i", 0.0298, 0.103, 0.8997], ["H", "2i", 0.0437, 0.237, 0.0801], ["H", "2i", 0.1308, 0.1992, 0.3336], ["H", "2i", 0.1799, 0.5005, 0.9043], ["H", "2i", 0.1947, 0.8769, 0.7657], ["H", "2i", 0.2309, 0.3301, 0.6493], ["H", "2i", 0.3303, 0.9179, 0.0653], ["H", "2i", 0.3434, 0.3153, 0.4076], ["H", "2i", 0.333, 0.9416, 0.5592], ["H", "2i", 0.4136, 0.371, 0.0681], ["H", "2i", 0.4381, 1.0128, 0.137], ["H", "2i", 0.4353, 0.6108, 0.7494], ["H", "2i", 0.4898, 0.3561, 0.4906], ["H", "2i", 0.482, 0.9945, 0.6335], ["H", "2i", 0.4836, 0.4198, 0.7107], ["O", "2i", 0.3351, 0.9285, 0.3733], ["O", "2i", 0.3598, 0.9235, 0.8701], ["N", "2i", 0.2113, 0.7812, 0.2891], ["N", "2i", 0.3482, 0.9554, 0.1461], ["N", "2i", 0.3763, 0.9572, 0.6419]], "relaxed_in": "r²SCAN+rVV10", "starting_structure": "a measured one from the Crystallography Open Database"}, "ground_state": {"method": "r²SCAN+rVV10", "program": "dft", "energy_above_hull_meV_per_atom": 144, "magnetic_order": "none"}, "notes_on_the_results": {"notes": ["Without the coupling, neither edge is a threefold level that lies clear of the other bands, so no split-off energy is given."]}, "run_times": {"this_property": ["r²SCAN single point, 2 runs (76 atoms): 11 s (18 k-points) and 47 s (75 k-points) on 16 vCPUs (Intel Xeon).", "r²SCAN single point with band energies, 2 runs (76 atoms, 18 k-points): 38 s (bands at 37 k-points) and 60 s (bands at 95 k-points) on 16 vCPUs (Intel Xeon).", "r²SCAN+SOC single point with band energies (76 atoms, 18 k-points, with a search for the band edges over many further k-points): 50 s on 16 vCPUs (Intel Xeon).", "Together these used 55 vCPU-minutes."]}}